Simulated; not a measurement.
{"title": "On MnCl₂(10-14), one Mn atom takes 2 THF", "sort": "ligand addition", "process": "A model of a step in thermal atomic layer etching. Materials and reagents are varied systematically, so this pair needn't be a known or workable etch.", "surface": "MnCl₂(10-14). The reacting atom is one of the top Mn atoms, chosen for its low coordination. It starts with 5 Cl as neighbours, of which no Cl is terminal.", "notation": "Each energy is that of its equation's right side less the left, so it's negative where energy is released. What isn't in square brackets is a gas. THF is tetrahydrofuran.", "series": [{"series": "On chlorides, heavier halides and chlorinated surfaces, a metal atom takes 2 THF", "what_changes": "the surface", "here": "MnCl₂(10-14)"}, {"series": "On the (10-14) face of a dichloride of the CdCl₂ type, a metal atom takes 2 THF", "what_changes": "the compound", "here": "MnCl₂"}, {"series": "On MnCl₂(10-14), one Mn atom takes 2 of a neutral base", "what_changes": "the ligand", "here": "THF"}, {"series": "On MnCl₂(10-14), one Mn atom takes one THF after another", "what_changes": "their number", "here": 2}], "method": {"slab": "The slab was cut from the crystal, at r²SCAN+rVV10's lattice, as a stoichiometric and nonpolar one whose ending the learned potential PET-MAD chose. Both its sides were relaxed in r²SCAN+rVV10 before its lowest atoms were held. Its ions start in high spin, all parallel. The searches for lower electronic states keep that order, and no Hubbard U is used. For this record DFT relaxed all but the 18 held atoms of the slab's 72 (Mn₂₄Cl₄₈), in a periodic cell of 13.15 by 13.15 Å at 66° (1.58 nm²) that is 27.5 Å high.", "dft": "Plane-wave PAW DFT in our DFT code, with a cutoff of 570 eV (around which the plane waves fade out), the Γ point alone, Gaussian smearing of 0.02 eV and a dipole correction. Each gas is one molecule in a box, at the same cutoff. Structures were converged on r²SCAN+rVV10's own forces, to 0.03 eV/Å unless a doubt says otherwise, by our optimiser, in which a learned potential only chooses the next point. Each energy is then a single point with a search for lower electronic states, magnetic ones included. The values in HSE06-D3(BJ), rev-vdW-DF2, RPBE and ωB97M-V are such single points on r²SCAN+rVV10's structures, and not those methods' own minima or saddles. RPBE has no dispersion term, so can put a state that dispersion binds, as it does a large adsorbed molecule, far too high.", "search": "Each changed surface was searched with the potential PET-MAD-S 1.6, learned from r²SCAN without spin, with D3(BJ) added, in 144 to 528 relaxations from random starts, short hot dynamics, ligands placed anew and hops of anions. That potential was shown Mg in place of Mn. The lowest forms were then annealed and ranked again by a second learned potential, for further starts. Only forms in which every ligand is whole and bonded to the reacting atom, and no other metal atom has moved by over 1.6 Å, were counted. Those counts include a deeper search, from new starts and with more moves of anions, for the surface with 2 THF on its Mn atom and the surface without its Mn atom and 2 Cl. The vacancy was also searched without the limit on moves, which gained 0.1 eV at most. Molecules' shapes and spins were searched with the learned potential OrbMol-v2. DFT relaxed the lowest one or few of each, and its own lowest is given. A lower form may exist.", "crystal": "The bulk crystal is MnCl₂ in the space group R-3m, relaxed in r²SCAN+rVV10, with a 7×7×7 mesh of k-points. It starts as a ferromagnet, and its largest moment in μB ends at 4.6 in HSE06-D3(BJ), 4.6 in RPBE, 4.5 in rev-vdW-DF2, 4.6 in r²SCAN+rVV10 and 4.6 in ωB97M-V."}, "known_errors": ["This sort of step hasn't been checked against measurements on surfaces.", "A search with twice the effort and another seed led DFT to a form of one of the changed surfaces over 0.1 eV lower in 11 of 46 repeated cases (by up to 1.33 eV). Those repeats were made without any deeper search. On halides, slabs with 1.5 to 2.1 times the atoms changed 12 cases' energies by 0.076 eV on average (2.1% of their mean size), and by at most 0.22. VASP, on the same structures and where it found the same total moments, changed 26 cases' energies by 0.035 eV on average (1.3% of their mean size), and by at most 0.18. A finer k-mesh changed 24 cases' energies by 0.007 eV on average (0.2% of their mean size), and by at most 0.08.", "With two or more ligands on the atom, one search alone can miss a far lower form. ", "Molecules and crystals passed our check of the changes between like cases, against measured or tabulated enthalpies, which include the vibrations that these energies lack. r²SCAN+rVV10's mean errors, with their shares of the enthalpies' mean size, were 0.17 eV (5%) for 19 sublimations of halides, 0.10 eV (9%) for 13 gaseous dimers and adducts, 0.31 eV (33%) for 9 gas reactions that each exchange two to four F for Cl (half of it from InF₃ alone) and 0.33 eV (35%) for 4 reactions that form gaseous acetylacetonates. In the first two groups its values mostly lie above the enthalpies. On r²SCAN+rVV10's structures the four shares were 4, 8, 50 and 52% in HSE06-D3(BJ); 11, 10, 39 and 46% in rev-vdW-DF2; 43, 42, 41 and 53% in RPBE; 4, 5, 35 and 24% in ωB97M-V.", "Energies are electronic ones, extrapolated to no smearing, with no zero-point, thermal or entropy terms and no spin–orbit coupling. They hold for this slab and coverage, and the slab's size wasn't varied for this case.", "These are differences between minima. No barrier was calculated, nor any decomposition of the ligands, and each gas is the one written molecule, though some would condense or form larger ones."], "values": [{"quantity": "energy to take up the last ligand", "definition": "[the surface with 1 THF on its Mn atom] + THF → [the surface with 2 THF on its Mn atom]", "eV": {"r²SCAN+rVV10": -0.52, "HSE06-D3(BJ)": -0.44, "rev-vdW-DF2": -0.43, "RPBE": 0.55, "ωB97M-V": -0.6}, "agreement": "The 4 methods with dispersion agree on the sign, and span 0.17 eV, or 33% of r²SCAN+rVV10's value. RPBE, without dispersion, has the opposite sign to r²SCAN+rVV10."}, {"quantity": "energy for the atom to leave with its ligands", "definition": "[the surface with 2 THF on its Mn atom] → [the surface without its Mn atom and 2 Cl] + MnCl₂(THF)₂", "eV": {"r²SCAN+rVV10": 2.44, "HSE06-D3(BJ)": 2.62, "rev-vdW-DF2": 1.98, "RPBE": -0.05, "ωB97M-V": 2.76}, "agreement": "The 4 methods with dispersion agree on the sign, and span 0.78 eV, or 32% of r²SCAN+rVV10's value. RPBE, without dispersion, has the opposite sign to r²SCAN+rVV10."}, {"quantity": "energy for the atom to leave as its plain halide", "definition": "[the starting surface] → [the surface without its Mn atom and 2 Cl] + MnCl₂", "eV": {"r²SCAN+rVV10": 2.81, "HSE06-D3(BJ)": 3.01, "rev-vdW-DF2": 2.31, "RPBE": 1.07, "ωB97M-V": 3.09}, "agreement": "The 4 methods with dispersion agree on the sign, and span 0.78 eV, or 28% of r²SCAN+rVV10's value. RPBE, without dispersion, has the same sign as r²SCAN+rVV10."}, {"quantity": "energy of the whole removal from this site", "definition": "[the starting surface] + 2 THF → [the surface without its Mn atom and 2 Cl] + MnCl₂(THF)₂", "eV": {"r²SCAN+rVV10": 0.86, "HSE06-D3(BJ)": 1.18, "rev-vdW-DF2": 0.63, "RPBE": 0.18, "ωB97M-V": 1.06}, "agreement": "The 4 methods with dispersion agree on the sign, and span 0.55 eV, or 64% of r²SCAN+rVV10's value. RPBE, without dispersion, has the same sign as r²SCAN+rVV10."}, {"quantity": "energy of the whole removal from the bulk crystal", "definition": "[one Mn atom's share of the bulk crystal] + 2 THF → MnCl₂(THF)₂", "eV": {"r²SCAN+rVV10": 0.34, "HSE06-D3(BJ)": 0.58, "rev-vdW-DF2": 0.22, "RPBE": -0.03, "ωB97M-V": 0.44}, "agreement": "The 4 methods with dispersion agree on the sign, and span 0.36 eV, or 106% of r²SCAN+rVV10's value."}], "notes": ["In the search for the surface with 2 THF on its Mn atom, the learned potential met a form 0.53 eV below its own lowest, in which a ligand was no longer bonded to the reacting atom, and which DFT didn't calculate. That form was passed over, so the state may be metastable."], "states": {"about": "All of these are r²SCAN+rVV10's, unless a key names another method. An atom's number is its place in the cell, and a bonded neighbour is any atom within about 1.3 times the sum of the covalent radii. Atoms' moments are Hirshfeld's. A slab's gap and edges are those of the whole thin slab at its k-points, surface states and underside included, so they aren't the material's own. Where a molecule has no bound empty level, its LUMO is a state of its box. The dipole is the whole cell's, and is positive where its positive end is on top. Numbers differ from state to state. Positions are those of the reacting atom, its ligands and their bonded neighbours, or of the atoms around a vacancy, with the vacuum along +z.", "each": [{"state": "the starting surface", "formula": "Mn₂₄Cl₄₈", "bonded_neighbours_Å": {"Mn10": "Cl62 2.41, Cl61 2.41, Cl28 2.46, Cl59 2.59, Cl60 2.59"}, "bonds_that_tie_it_to_the_surface_Å": {"Mn10": [2.41, 2.41, 2.46, 2.59, 2.59]}, "bader_charges_e": {"Mn10": 1.41}, "moments_muB": {"cell": 120.0, "Mn10": 4.63, "sizes on the other Mn": "4.61 to 4.63"}, "gap_eV": {"r²SCAN+rVV10": 2.5, "HSE06-D3(BJ)": 4.2}, "band_edges_from_the_vacuum_eV": {"r²SCAN+rVV10": {"highest_filled": -6.2, "lowest_empty": -3.71}, "HSE06-D3(BJ)": {"highest_filled": -7.09, "lowest_empty": -2.89}}, "dipole_e_Å": 0.0, "positions_Å": "Mn10 12.88 0.41 13.81; Cl28 13.06 0.14 11.37; Cl59 15.41 -0.12 13.95; Cl60 12.34 -2.12 13.95; Cl61 13.61 2.65 14.31; Cl62 10.54 0.65 14.31"}, {"state": "the surface with 1 THF on its Mn atom", "formula": "Mn₂₄C₄H₈OCl₄₈", "other_starts_relaxed_by_dft_lie_higher_by_eV": [0.01, 0.03, 0.05], "bonded_neighbours_Å": {"Mn10": "O73 2.14, Cl62 2.46, Cl61 2.46, Cl28 2.57, Cl59 2.65, Cl60 2.66"}, "bonds_that_tie_it_to_the_surface_Å": {"Mn10": [2.46, 2.46, 2.57, 2.65, 2.66]}, "ligands'_bonds_to_metal_atoms_Å": ["THF: O73–Mn10 2.14"], "rise_from_its_starting_place_Å": 0.29, "bader_charges_e": {"Mn10": 1.46, "O73": -1.13, "sum over the ligands": 0.05}, "moments_muB": {"cell": 120.0, "Mn10": 4.61, "sizes on the other Mn": "4.61 to 4.63"}, "gap_eV": {"r²SCAN+rVV10": 2.5, "HSE06-D3(BJ)": 4.21}, "dipole_e_Å": 0.77}, {"state": "the surface with 2 THF on its Mn atom", "formula": "Mn₂₄C₈H₁₆O₂Cl₄₈", "other_starts_relaxed_by_dft_lie_higher_by_eV": [0.0, 0.04, 0.05, 0.09], "bonded_neighbours_Å": {"Mn10": "O73 2.21, O86 2.28, Cl61 2.46, Cl62 2.51, Cl60 2.65"}, "bonds_that_tie_it_to_the_surface_Å": {"Mn10": [2.46, 2.51, 2.65]}, "ligands'_bonds_to_metal_atoms_Å": ["THF: O73–Mn10 2.21", "THF: O86–Mn10 2.28"], "rise_from_its_starting_place_Å": 0.79, "bader_charges_e": {"Mn10": 1.49, "O73": -1.11, "O86": -1.11, "sum over the ligands": 0.05}, "moments_muB": {"cell": 120.0, "Mn10": 4.65, "sizes on the other Mn": "4.60 to 4.63"}, "gap_eV": {"r²SCAN+rVV10": 2.5, "HSE06-D3(BJ)": 4.21}, "band_edges_from_the_vacuum_eV": {"r²SCAN+rVV10": {"highest_filled": -5.0, "lowest_empty": -2.5}, "HSE06-D3(BJ)": {"highest_filled": -5.9, "lowest_empty": -1.69}}, "dipole_e_Å": 1.05, "positions_Å": "Mn10 12.81 0.28 14.59; Cl60 12.14 -2.21 14.01; Cl61 13.69 2.56 14.35; Cl62 10.42 0.64 13.89; O73 13.82 -0.77 16.26; C74 14.35 -2.14 16.27; C75 15.34 -2.17 17.41; C76 15.88 -0.74 17.42; C77 14.63 0.07 17.14; H78 13.50 -2.81 16.39; H79 14.83 -2.33 15.31; H80 16.12 -2.92 17.24; H81 14.84 -2.39 18.36; H82 16.61 -0.61 16.61; H83 16.35 -0.45 18.36; H84 14.05 0.26 18.04; H85 14.81 1.01 16.63; O86 11.89 1.10 16.51; C87 11.33 2.44 16.59; C88 10.21 2.34 17.62; C89 9.72 0.91 17.42; C90 11.02 0.16 17.19; H91 12.14 3.12 16.86; H92 10.95 2.71 15.60; H93 10.61 2.48 18.63; H94 9.44 3.09 17.44; H95 9.09 0.85 16.53; H96 9.16 0.52 18.27; H97 10.91 -0.73 16.57; H98 11.50 -0.13 18.13"}, {"state": "THF", "formula": "C₄H₈O", "bader_charges_e": {"O1": -1.09}}, {"state": "the surface without its Mn atom and 2 Cl", "formula": "Mn₂₃Cl₄₆", "bonded_neighbours_Å": {"Cl27": "Mn22 2.41, Mn23 2.41", "Cl58": "Mn21 2.30, Mn22 2.53", "Cl59": "Mn14 2.30, Mn23 2.53", "Mn22": "Cl27 2.41, Cl58 2.53, Cl52 2.53, Cl57 2.61, Cl48 2.61, Cl46 2.66", "Mn23": "Cl27 2.41, Cl59 2.53, Cl52 2.53, Cl44 2.61, Cl55 2.61, Cl50 2.66", "Mn21": "Cl58 2.30, Cl63 2.35, Cl57 2.43, Cl56 2.44", "Mn14": "Cl59 2.30, Cl60 2.35, Cl44 2.43, Cl45 2.44"}, "moments_muB": {"cell": 115.0, "sizes on the other Mn": "4.60 to 4.63"}, "gap_eV": {"r²SCAN+rVV10": 2.47, "HSE06-D3(BJ)": 4.17}, "dipole_e_Å": 0.17, "positions_Å": "Mn14 9.83 -2.12 13.86; Mn21 16.43 2.19 13.86; Mn22 15.44 -0.28 11.58; Mn23 12.49 -2.21 11.58; Cl27 13.07 0.13 11.41; Cl58 15.49 0.10 14.08; Cl59 12.12 -2.10 14.08"}, {"state": "MnCl₂(THF)₂", "formula": "MnC₈H₁₆O₂Cl₂", "other_starts_relaxed_by_dft_lie_higher_by_eV": [0.01], "bonded_neighbours_Å": {"Mn1": "O4 2.16, O17 2.16, Cl3 2.25, Cl2 2.26"}, "bader_charges_e": {"Mn1": 1.4, "Cl2": -0.74, "Cl3": -0.73, "O4": -1.12, "O17": -1.12}, "moments_muB": {"molecule": 5.0, "Mn1": 4.55, "Cl2": 0.13, "Cl3": 0.13}, "homo_lumo_gap_eV": {"r²SCAN+rVV10": 3.91, "HSE06-D3(BJ)": 5.6}, "positions_Å": "Mn1 8.85 10.21 8.85; Cl2 9.76 10.36 10.91; Cl3 6.97 9.48 7.86; O4 9.13 12.19 8.04; C5 8.47 12.48 6.78; C6 7.15 13.16 7.15; C7 7.29 13.50 8.65; C8 8.78 13.29 8.91; H9 9.13 13.14 6.21; H10 8.35 11.54 6.26; H11 6.31 12.49 6.98; H12 7.00 14.06 6.54; H13 6.71 12.80 9.25; H14 6.97 14.51 8.89; H15 9.37 14.16 8.62; H16 9.03 12.99 9.93; O17 10.42 9.33 7.66; C18 10.27 7.92 7.35; C19 10.90 7.23 8.54; C20 12.06 8.17 8.94; C21 11.78 9.46 8.16; H22 10.81 7.72 6.42; H23 9.20 7.74 7.21; H24 10.17 7.16 9.36; H25 11.24 6.22 8.30; H26 12.05 8.36 10.01; H27 13.03 7.76 8.67; H28 12.44 9.58 7.30; H29 11.80 10.36 8.78"}, {"state": "MnCl₂", "formula": "MnCl₂", "bonded_neighbours_Å": {"Mn1": "Cl2 2.16, Cl3 2.16"}, "bader_charges_e": {"Mn1": 1.31, "Cl3": -0.66}, "moments_muB": {"molecule": 5.0, "Mn1": 4.75, "Cl2": 0.13, "Cl3": 0.13}}]}, "run_times": ["r²SCAN+rVV10 relaxation in our DFT code, with the learned potential PET-MAD choosing the steps, 12 runs (69 to 98 atoms): 179 to 804 s each on 16 vCPUs (AMD EPYC, Intel Xeon).", "r²SCAN+rVV10 single point in our DFT code, with a search for lower electronic states, 12 runs (69 to 98 atoms): 123 to 747 s each on 16 vCPUs (AMD EPYC, AMD EPYC 9755, Intel Xeon).", "search for low forms with the learned potential PET-MAD and D3(BJ), 7 runs (69 to 98 atoms): 584 to 3,044 s each on 16 vCPUs (AMD EPYC, Intel Xeon).", "search for low forms with the learned potential PET-MAD and D3(BJ) (72 atoms): 858 s on 32 vCPUs (AMD EPYC).", "rev-vdW-DF2 single point in our DFT code, with a search for lower electronic states, 5 runs (69 to 98 atoms): 45 to 86 s each on 16 vCPUs (AMD EPYC, Intel Xeon).", "RPBE single point in our DFT code, with a search for lower electronic states, 5 runs (69 to 98 atoms): 33 to 192 s each on 16 vCPUs (AMD EPYC, Intel Xeon).", "HSE06-D3(BJ) single point in our DFT code, with a search for lower electronic states, 3 runs (69 to 72 atoms): 20 to 24 s each on one H200.", "ωB97M-V single point in our DFT code, with a search for lower electronic states, 2 runs (69 to 72 atoms): 53 to 66 s each on one H200.", "anneals by molecular dynamics, and relaxations with a learned potential, and not DFT, 4 runs (69 to 98 atoms): 97 to 120 s each on one shared H100.", "HSE06-D3(BJ) single point in our DFT code, with a search for lower electronic states (85 atoms): 1,034 s on 16 vCPUs (Intel Xeon).", "a run of our DFT code that needed more memory, 2 runs (29 to 85 atoms): 339 to 1,302 s each on 16 vCPUs (AMD EPYC, Intel Xeon 6975P-C).", "ωB97M-V single point in our DFT code, with a search for lower electronic states, 3 runs (69 to 98 atoms): 59 to 72 s each on one H100.", "HSE06-D3(BJ) single point in our DFT code, with a search for lower electronic states (98 atoms): 25 s on one H100.", "search for a molecule's low forms with the learned potential OrbMol-v2, 3 runs (3 to 29 atoms): 20 to 386 s each on 8 vCPUs (AMD EPYC, Intel Xeon).", "r²SCAN+rVV10 relaxation of a molecule in our DFT code, with the learned potential OrbMol-v2 choosing the steps, 4 runs (3 to 29 atoms): 16 to 904 s each on 16 vCPUs (AMD EPYC, Intel Xeon).", "r²SCAN+rVV10 single point of a molecule in our DFT code, with a search for lower electronic states, 2 runs (3 to 13 atoms): 41 to 61 s each on 8 vCPUs (AMD EPYC).", "rev-vdW-DF2 single point of a molecule in our DFT code, with a search for lower electronic states, 2 runs (3 to 13 atoms): 26 to 35 s each on 8 vCPUs (AMD EPYC).", "RPBE single point of a molecule in our DFT code, with a search for lower electronic states, 2 runs (3 to 13 atoms): 13 to 20 s each on 8 vCPUs (AMD EPYC).", "HSE06-D3(BJ) single point of a molecule in our DFT code, with a search for lower electronic states (13 atoms): 38 s on 8 vCPUs (AMD EPYC).", "a run of our DFT code that needed more memory (13 atoms): 41 s on 8 vCPUs (AMD EPYC).", "ωB97M-V single point of a molecule in our DFT code, with a search for lower electronic states, 2 runs (3 to 13 atoms): 18 to 23 s each on one H200.", "r²SCAN+rVV10 single point of a molecule in our DFT code, with a search for lower electronic states, 2 runs (29 atoms): 125 to 159 s each on 16 vCPUs (AMD EPYC).", "rev-vdW-DF2 single point of a molecule in our DFT code, with a search for lower electronic states (29 atoms): 213 s on 16 vCPUs (Intel Xeon).", "RPBE single point of a molecule in our DFT code, with a search for lower electronic states (29 atoms): 36 s on 16 vCPUs (AMD EPYC).", "HSE06-D3(BJ) single point of a molecule in our DFT code, with a search for lower electronic states (29 atoms): 178 s on 16 vCPUs (AMD EPYC).", "ωB97M-V single point of a molecule in our DFT code, with a search for lower electronic states (29 atoms): 47 s on one H100.", "HSE06-D3(BJ) single point of a molecule in our DFT code, with a search for lower electronic states (3 atoms): 15 s on one H200.", "r²SCAN+rVV10 single point of the bulk crystal in our DFT code, with a search for lower electronic states (3 atoms): 7 s on 16 vCPUs (AMD EPYC).", "rev-vdW-DF2 single point of the bulk crystal in our DFT code, with a search for lower electronic states (3 atoms): 6 s on 16 vCPUs (AMD EPYC).", "RPBE single point of the bulk crystal in our DFT code, with a search for lower electronic states (3 atoms): 6 s on 16 vCPUs (AMD EPYC).", "HSE06-D3(BJ) single point of the bulk crystal in our DFT code, with a search for lower electronic states (3 atoms): 14 s on one H100.", "ωB97M-V single point of the bulk crystal in our DFT code, with a search for lower electronic states (3 atoms): 23 s on one H200."]}